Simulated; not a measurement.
{"formula": "AgZn2BO4", "space_group": "I-42m", "property": "Seebeck coefficient against doping and temperature", "of": {"carriers": "holes"}, "method": {"name": "Boltzmann equation at a constant relaxation time, on HSE06's bands with spin–orbit coupling, as our own script fitted them to its levels and r²SCAN's", "program": "The DFT code and BoltzTraP2 26.3.1", "known_error": "In our tests on 16 doped crystals with gaps under 1 eV in r²SCAN, it missed 66 measured coefficients by 20 μV/K in the median, and nine in ten by under 70."}, "notes": ["BoltzTraP2 interpolated the bands from 188 k-points that symmetry leaves distinct, and misses further points near the edges by about 1 meV.", "Each mass is that of one parabolic band with as many holes and the same conductivity or Seebeck coefficient.", "The values without an axis are for grains of all orientations side by side.", "While one sign of carrier conducts, the coefficient depends on how the relaxation time changes with energy, and not on its length. The second set of values has scattering in proportion to the density of states, which in doped crystals missed measurements by more, nearly always falling short, and sometimes had the wrong sign.", "Doping only moves the Fermi level in the static crystal's bands, which is crude at 10²¹ per cm³. Phonon drag and polarons are left out, and whether the crystal can be so doped or so heated isn't calculated.", "The remaining notes are on the crystal's structure and ground state.", "r²SCAN puts Cu's and Ag's filled d levels too high, so such a compound's gap is typically 0.8 to 1.5 eV too narrow, and can close."], "caution": "Some of these results are doubtful; see the notes after them.", "values": {"net_doping_per_cm3": [1e+18, 1e+19, 1e+20, 1e+21], "seebeck_coefficient_microvolt_per_K": {"300 K": [673, 475, 284, 122], "600 K": [769, 570, 373, 184], "900 K": [810, 612, 414, 219]}, "seebeck_coefficient_with_scattering_by_density_of_states_microvolt_per_K": {"300 K": [581, 384, 199, 83], "600 K": [707, 509, 315, 147], "900 K": [770, 572, 375, 191]}, "seebeck_coefficient_by_axis_microvolt_per_K": {"a": {"300 K": [674, 477, 286, 123], "600 K": [770, 571, 374, 184], "900 K": [810, 612, 414, 218]}, "c": {"300 K": [654, 456, 265, 108], "600 K": [757, 559, 362, 179], "900 K": [810, 612, 415, 223]}}, "conductivity_over_relaxation_time_1e18_per_ohm_m_s": {"300 K": [0.02, 0.2, 1.9, 18], "600 K": [0.018, 0.18, 1.8, 17], "900 K": [0.016, 0.16, 1.6, 16]}, "conductivity_over_relaxation_time_by_axis_1e18_per_ohm_m_s": {"a": {"300 K": [0.027, 0.27, 2.7, 25], "600 K": [0.025, 0.25, 2.5, 24], "900 K": [0.023, 0.23, 2.3, 22]}, "c": {"300 K": [0.0047, 0.047, 0.46, 3.7], "600 K": [0.0037, 0.037, 0.37, 3.4], "900 K": [0.0034, 0.034, 0.33, 3.2]}}, "fermi_level_below_the_valence_band_top_eV": {"300 K": [-0.13, -0.07, -0.01, 0.08], "600 K": [-0.33, -0.21, -0.09, 0.06], "900 K": [-0.54, -0.36, -0.18, 0.01]}, "conductivity_mass_in_electron_masses": {"300 K": [1.4, 1.4, 1.5, 1.5], "600 K": [1.6, 1.6, 1.6, 1.7], "900 K": [1.7, 1.7, 1.7, 1.8]}, "seebeck_mass_in_electron_masses": {"300 K": [4.0, 4.0, 4.2, 4.6], "600 K": [4.2, 4.2, 4.2, 4.2], "900 K": [3.9, 3.9, 3.9, 3.8]}, "highest_power_factor_over_relaxation_time_1e10_W_per_m_K2_s": {"300 K": 27, "600 K": 57, "900 K": 76}, "doping_at_that_power_factor_per_cm3": {"300 K": 8e+20, "600 K": 1e+21, "900 K": 1e+21}, "seebeck_coefficient_at_that_power_factor_microvolt_per_K": {"300 K": 134, "600 K": 184, "900 K": 219}, "gap_of_these_bands_eV": 2.09}, "structure": {"cell": {"a": 4.756, "c": 7.341}, "sites": [["Ag", "2a", 0, 0, 0], ["Zn", "4d", 0, 0.5, 0.25], ["B", "2b", 0, 0, 0.5], ["O", "8i", 0.1784, 0.1784, 0.3807]], "relaxed_in": "r²SCAN", "starting_structure": "a calculated one from the Alexandria database"}, "ground_state": {"method": "r²SCAN", "program": "dft", "energy_above_hull_meV_per_atom": 45, "magnetic_order": "none"}, "notes_on_the_results": {"notes": ["The bands are r²SCAN's, corrected by a fit to HSE06's own levels at 52 k-points. Near the edges the fit misses a point that is left out of it by about 1 meV, on average.", "The bands have a gap of 2.09 eV, against a gap of 0.92 eV in r²SCAN with spin–orbit coupling.", "Within 0.3 eV of their top, the valence bands have maxima at a point near k = (0.59, 0, 0.01) (4 valleys, in one spin–orbit branch) and at a point near k = (0.59, 0, 0.01) (4 valleys, in one spin–orbit branch, 0.04 eV lower). Here k is in the reciprocal axes of the conventional cell. Valleys with a barrier of under 15 meV between them count as one. Where the coupling parts the spins, a valley that is named for a point may lie beside it.", "The highest power factor is sought among the dopings of 10¹⁷ to 10²¹ per cm³ that give the coefficient the carriers' own sign, and leave the Fermi level within 0.5 eV of the gap. At 600 and 900 K it is still rising at one of those limits."]}, "run_times": {"this_property": ["r²SCAN+SOC single point with band energies, 2 runs (8 atoms, 6×6×6 k-mesh): 8 s (bands at 50 k-points) and 11 s (bands at 155 k-points) on 16 vCPUs (AMD EPYC).", "r²SCAN+SOC single point with band energies, 3 runs (8 atoms, 6×6×6 k-mesh): from 10 s (bands at 16 k-points) to 15 s (bands at 12 k-points) on 4 vCPUs, summing to 37 s.", "Gaussian-process model of a hybrid's correction to the bands, 3 runs: 1 to 2 s each on 4 vCPUs (Intel Xeon), summing to 5 s.", "HSE06+SOC single point with band energies, 2 runs (8 atoms, 75 k-points, light settings): 52 s (bands at 22 k-points) and 55 s (bands at 18 k-points) on 16 vCPUs (AMD EPYC).", "BoltzTraP2, band interpolation and Boltzmann transport (8 atoms, 8 bands, 188 irreducible k-points): 7 s on 4 vCPUs (Intel Xeon).", "BoltzTraP2, band interpolation and search for valleys (8 atoms, 8 bands, 188 irreducible k-points): 5 s on 4 vCPUs (Intel Xeon).", "Together these used 37 vCPU-minutes."]}}